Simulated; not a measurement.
{"formula": "VCo3", "space_group": "Pm-3m", "property": "core-level shift in X-ray photoemission", "of": {"line": "Co 2p", "reference": "CoTe₂, in space group 164"}, "method": {"name": "r²SCAN without spin–orbit coupling, with a core electron lifted to the Fermi level on one atom in a supercell of 64 atoms, and the valence electrons relaxed (ΔSCF). Our own script subtracts the reference crystal's result", "program": "VASP 6.6.1", "known_error": "Our only tests on magnets were ten lines of Fe, Co, Ni, NiO, Co₃Sn₂S₂, CuBi₂O₄ and VN (to which r²SCAN gives moments), of which divalent Cu's lay 1.5 eV below the measured one, and the others from 0.7 below to 0.4 above, while in ionic oxides without moments most lines were about 1 eV too high."}, "notes": ["A positive shift is a higher binding energy than the reference's. The initial-state part is from the level's depth in the ground state, and the screening part is positive where the hole is screened less well than in the reference. Satellites, vibrations and surfaces are left out.", "The level's depth is from the crystal's own cell, and the screening part from two runs of the supercell with the same settings, with the hole and without. There the hole's atom is a species of its own, and the others may have softer PAW files.", "The reference was calculated at its structure as relaxed in r²SCAN+rVV10.", "The remaining notes are on the crystal's structure and ground state.", "r²SCAN puts the magnetic metals Cr, Fe and Co too low in energy beside many of their compounds, so one that has been made can seem unstable, most of all where that element is among its competing phases.", "r²SCAN can give a metal moments that are too large, or that the real one lacks, and can choose the wrong order."], "caution": "The crystal's structure or ground state is in some doubt; see the notes after the results.", "values": {"binding_energy_from_the_fermi_level_eV": 778.24, "binding_energy_shift_eV": 0.18, "initial_state_part_eV": 0.69, "screening_part_eV": -0.51, "counted_from": "the Fermi level", "reference_counted_from": "the Fermi level"}, "structure": {"cell": {"a": 3.512}, "sites": [["V", "1a", 0, 0, 0], ["Co", "3c", 0, 0.5, 0.5]], "relaxed_in": "r²SCAN", "starting_structure": "a calculated one from the Open Quantum Materials Database"}, "ground_state": {"method": "r²SCAN", "program": "our DFT code", "energy_above_hull_meV_per_atom": 42, "magnetic_order": "ferrimagnetic"}, "notes_on_the_results": {"notes": ["The spins were started in the crystal's ferrimagnetic order. The reference, CoTe₂, is calculated with no moments allowed, so any shift includes what the moments themselves do. The calculated moment on Co, if it is real, would split the line into a multiplet. That is left out, since the level is averaged over both spins, so a spectrum's tallest peak may lie elsewhere. The hole changes its atom's valence moment from 1.2 to 0.1 μB. A real line then has satellites, and this is the energy of its best screened part.", "The remaining notes are on the crystal's structure and ground state.", "Another structure of this formula, one from the Materials Project in space group P6_3/mmc, lies 7 meV per atom below the crystal."]}, "run_times": {"this_property": ["VASP, r²SCAN ground state with its core levels, 2 runs: 1.8 min (4 atoms, 5,324 k-points, spin-polarised) and 1.9 min (3 atoms, 3,600 k-points) on 16 vCPUs (AMD EPYC).", "VASP, r²SCAN ΔSCF core-level binding energy from a ground state and a core-hole run, 2 runs: 18 min (54 atoms, 25 k-points) and 1.7 h (64 atoms, 4×4×4 k-mesh, spin-polarised) on 16 vCPUs (AMD EPYC).", "Together these used 33 vCPU-hours.", "Its runs, timed or not, include those on its reference."]}}